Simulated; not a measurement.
{"formula": "MgCdTe2", "space_group": "P3m1", "property": "point defect", "of": {"defect": "Mg on Cd's site"}, "method": {"name": "HSE06 supercell at one k-point, with the atoms held where r²SCAN+rVV10 left them after a search in PBEsol, and corrected for its size", "program": "VASP 6.6.1, with our DFT code for the band gap and the permittivities, and pydefect 0.10.1 for the correction", "known_error": "This sort of defect wasn't checked systematically, but donors' levels deeper than 0.1 eV were 0.3 eV from measured ones on average, and anion vacancies' 0.5 eV."}, "notes": ["Charges from +2 to −2 were calculated, in a supercell of 48 atoms whose images lie 11.8 Å apart. There, at one mean-value k-point, away from Γ, VASP relaxed 17 defect structures with PBEsol, and then, with r²SCAN+rVV10, the best at each charge that the defect held. A relaxation stops, often at its first step in the second functional, once it is predicted to gain under 4 meV more in the first or 8 meV in the second, and that gain is counted. One that runs out of steps may have up to 50 meV left. The size correction (after Kumagai and Oba) uses a static permittivity of 8.5 to 8.7 by axis.", "An electron that might trap itself beside it wasn't sought. Only the nearest neighbours are listed, so longer bonds may be left out.", "The remaining notes are on the crystal's structure and ground state.", "The gap in r²SCAN+rVV10 is typically 20 to 30% too narrow, by our tests.", "With spin–orbit coupling a gap in r²SCAN+rVV10 is usually too narrow, so it needn't be nearer the real one than the gap without."], "caution": "Some of these results are doubtful; see the notes after them.", "structure": {"cell": {"a": 4.584, "c": 7.483}, "sites": [["Mg", "1a", 0, 0, 0], ["Cd", "1b", "1/3", "2/3", 0.4951], ["Te", "1a", 0, 0, 0.6266], ["Te", "1b", "1/3", "2/3", 0.1175]], "relaxed_in": "r²SCAN+rVV10", "starting_structure": "a calculated one from the Alexandria database"}, "values": {"host_band_gap_eV": 2.22, "stable_charges": [0], "transition_levels": []}, "ground_state": {"method": "r²SCAN+rVV10", "program": "our DFT code", "energy_above_hull_meV_per_atom": 4, "magnetic_order": "none"}, "notes_on_the_results": {"notes": ["VASP then ran HSE06 on one of the defect's structures and on the perfect cell, with the atoms held. Those are the states that were stable in r²SCAN or might become so, and the hybrid hasn't tested any other charge. The valence-band top is the perfect cell's highest level, moved by r²SCAN's step from its k-point to the true top, and the gap of 2.2 eV is HSE06's by our DFT code. These values leave out spin–orbit coupling, which narrows the ground state's gap by 0.25 eV.", "The defect is neutral at every Fermi level, with no level found in the gap. No positive state was found to be stable in the gap. No negative state was found to be stable in the gap.", "Counting from the valence-band top, the study from r²SCAN+rVV10's energies, in the same gap, has no level in the gap.", "At a charge of 0, it has 4 Te at 2.80 Å, where Cd had 4 Te at 2.82 Å.", "Another form of this crystal is 1 meV per atom lower, so this one may be unstable to a distortion that this supercell can't hold."]}, "run_times": {"this_property": ["Our DFT code, r²SCAN single point, 2 runs (4 atoms): 5 s (75 k-points) and 7 s (320 k-points) on 4 vCPUs (AMD EPYC).", "Our DFT code, r²SCAN single point with band energies, 3 runs (4 atoms): from 5 s (75 k-points, bands at 7 k-points) to 9 s (75 k-points, bands at 68 k-points) on 4 vCPUs (AMD EPYC), summing to 22 s.", "Our DFT code, HSE06 single point with band energies (4 atoms, 75 k-points, bands at 1 k-point): 17 s on 16 vCPUs (AMD EPYC).", "Our DFT code, r²SCAN DFPT Γ-point phonons, permittivity and Born charges with their ground state (4 atoms, 144 k-points, further k-points of its own for the field's response): 69 s on 4 vCPUs (AMD EPYC).", "pydefect, finite-size charge corrections, 14 runs: 2 to 4 s each on 4 vCPUs (Intel Xeon), summing to 32 s.", "Its runs, timed or not, include those on the perfect crystal, and the semilocal search for the defect's structures."]}}